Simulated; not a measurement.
{"formula": "La3NbO7", "space_group": "C222_1", "property": "elastic stiffness", "method": {"name": "r²SCAN, from the stresses under small strains with the atoms relaxed, at 0 K", "program": "dft", "known_error": "In our tests of r²SCAN on semiconductors and insulators without moments, the bulk modulus was typically 6% from the measured one (167 crystals), and the shear modulus 4%, mostly too high (57)."}, "notes": ["The remaining notes are on the crystal's structure and ground state.", "In a wide-gap oxide of Ti, V, Nb, Ta, Mo or W, the gap in r²SCAN is typically 0 to 15% below the measured edge of absorption, by our tests."], "caution": "Some of these results are doubtful; see the notes after them.", "structure": {"cell": {"a": 7.774, "b": 11.052, "c": 7.824}, "sites": [["La", "4a", 0.0198, 0, 0], ["La", "8c", 0.2339, 0.2672, 0.7556], ["Nb", "4a", 0.5009, 0, 0], ["O", "4b", 0, 0.1285, 0.25], ["O", "4b", 0, 0.552, 0.25], ["O", "4b", 0, 0.8655, 0.25], ["O", "8c", 0.1779, 0.3772, 0.0333], ["O", "8c", 0.1963, 0.38, 0.478]], "relaxed_in": "r²SCAN", "starting_structure": "a calculated one from the Alexandria database"}, "values": {"bulk_modulus_GPa": null, "shear_modulus_GPa": null, "young_modulus_GPa": null, "poisson_ratio": null, "elastically_stable": null, "elastic_constants_GPa": null, "density_g_per_cm3": 6.14}, "ground_state": {"method": "r²SCAN", "program": "dft", "energy_above_hull_meV_per_atom": 8, "magnetic_order": "none"}, "notes_on_the_results": {"notes": ["Two cells with opposite strains lie on average 0.17 meV per atom lower than they would if their stress were linear in the strain, so the stresses give no reliable elastic constants. That happens where the structure is a shallow saddle at 0 K, so that a small strain of either sign tips its atoms off their places.", "A linear fit to the stresses all the same gives, in GPa, C₁₁ = 110, C₁₂ = 66.0, C₁₃ = 82.5, C₂₂ = 230, C₂₃ = 105, C₃₃ = 235, C₄₄ = 90.5, C₅₅ = 68.9, C₆₆ = 62.4 (atoms relaxed under strains of about 1%, x along a and y in the plane of a and b). Hill's mean of those gives a bulk modulus of 110 GPa and a shear modulus of 62.2 GPa. These numbers may be far off, and don't count as results.", "The remaining notes are on the crystal's structure and ground state.", "The crystal lies 8 meV per atom above another structure of this formula, a measured one (COD 1001651) in space group Pnma."]}, "run_times": {"this_property": ["r²SCAN relaxation in a fixed cell for the elastic constants, 7 runs (22 atoms, 60 k-points): from 14 s (1 step) to 76 s (7 steps) on 16 vCPUs (AMD EPYC), summing to 5.0 min."]}}